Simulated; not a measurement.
{"formula": "Mg3NiAg2In3", "space_group": "P-62m", "property": "electric field gradients and quadrupole couplings", "method": {"name": "r²SCAN", "program": "our DFT code", "known_error": "In our tests on 74 crystals, 83 quadrupole couplings of various elements lay typically 10% from the measured ones, and within 25% four times in five, though small ones can be far off."}, "notes": ["The gradients are for atoms at rest. Vzz is the tensor's principal value of largest size. A coupling is the size of eQVzz/h, for the isotope's tabulated quadrupole moment Q (Stone, IAEA, INDC(NDS)-0833, 2021).", "Spin–orbit coupling is left out, which can move the gradients at and beside In. In our tests it moved some heavy elements' by next to nothing, and Bi's in Bi₂Se₃ by over half.", "The gradient at Ni is less sure than the known error says. In our repeats of gradients over 0.3 × 10²¹ V/m² that passed our other checks, our DFT code's and VASP's sizes differed by over a quarter at 17 of 48 sites of Ni and 12 of 44 of Ir, against 4% of all others."], "caution": "Some of these results are doubtful; see the notes after them.", "structure": {"cell": {"a": 7.776, "c": 3.273}, "sites": [["Mg", "3f", 0.3801, 0, 0], ["Ni", "1a", 0, 0, 0], ["Ag", "2d", "1/3", "2/3", 0.5], ["In", "3g", 0.7324, 0, 0.5]], "relaxed_in": "r²SCAN", "starting_structure": "a calculated one from the Alexandria database"}, "values": {"sites": {"Mg": {"Vzz_1e21_V_per_m2": -0.28, "asymmetry": 0.17, "isotope": "25Mg", "quadrupole_coupling_size_MHz": 1.33, "highest_NQR_line_MHz": 0.397}, "Ni": {"Vzz_1e21_V_per_m2": 1.58, "asymmetry": 0.0, "isotope": "61Ni", "quadrupole_coupling_size_MHz": 6.18, "highest_NQR_line_MHz": 3.09}, "Ag": {"Vzz_1e21_V_per_m2": 6.06, "asymmetry": 0.0}, "In": {"Vzz_1e21_V_per_m2": -5.45, "asymmetry": 0.58, "Vzz_axis": "at right angles to c", "isotope": "115In", "quadrupole_coupling_size_MHz": 102, "highest_NQR_line_MHz": 16.5}}}, "ground_state": {"method": "r²SCAN", "program": "our DFT code", "energy_above_hull_meV_per_atom": 3, "magnetic_order": "none"}, "notes_on_the_results": {"notes": ["By Löwdin's projections, In's p orbital along the axis of Vzz holds 1.00 electrons, and the two across it 0.94 each on average. These counts move charge from anions to cations, so they compare only between sites with like neighbours, and to about 0.03 electron. In our tests an imbalance of under 0.2 electron followed the gradient poorly.", "At Mg, Ni and Ag, a coarser mesh of k-points may change the gradient by up to a quarter, or by 0.04 × 10²¹ V/m² where it is small."]}, "run_times": {"this_property": ["Our DFT code, r²SCAN single point with electric field gradients (9 atoms, 3,025 k-points): 25 s on 16 vCPUs (AMD EPYC).", "Our DFT code, r²SCAN single point with electric field gradients (9 atoms, 1,216 k-points): 45 s on 4 vCPUs (AMD EPYC).", "Our DFT code, r²SCAN single point (9 atoms, 735 k-points): 38 s on 4 vCPUs (AMD EPYC).", "Together these used 12 vCPU-minutes."]}}